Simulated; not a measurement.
{"formula": "BaAl2S4", "space_group": "P4/nbm", "property": "refractive index and optical absorption", "method": {"name": "r²SCAN+rVV10 by independent particles, moved to HSE06's gap, without excitons, local fields, phonons or spin–orbit coupling", "program": "dft", "known_error": "In our tests on 54 crystals with direct gaps over 1.2 eV, it missed the refractive index measured below the gap by 3% on average, while Abbe numbers were about a quarter too high, and absorption near the edge was often only half the measured."}, "notes": ["The remaining notes are on the crystal's structure and ground state.", "The gap in r²SCAN+rVV10 is typically 20 to 30% too narrow, by our tests."], "caution": "The crystal's structure or ground state is in some doubt; see the notes after the results.", "values": {"refractive_index_at_long_wavelengths": 2.06, "electronic_permittivity": 4.24, "refractive_index_at_589_nm": 2.11, "refractive_index_at_589_nm_by_polarisation": {"across c": 2.1, "along c": 2.14}, "birefringence_at_long_wavelengths": 0.036, "birefringence_at_589_nm": 0.039, "abbe_number": 27, "onset_of_direct_absorption_at_1_per_μm_eV": 5.18, "onset_above_band_gap_eV": 0.26, "onset_of_direct_absorption_at_10_per_μm_eV": 5.83, "direct_absorption_at_589_nm_per_μm": 0, "efficiency_of_an_ideal_solar_cell_0.5_μm_thick_by_direct_absorption_percent": 0.0}, "structure": {"origin_choice": 2, "cell": {"a": 7.74, "c": 5.894}, "sites": [["Ba", "2a", 0.25, 0.25, 0], ["Al", "2c", 0.75, 0.25, 0], ["Al", "2d", 0.75, 0.25, 0.5], ["S", "8m", 0.0934, 0.9066, 0.2491]], "relaxed_in": "r²SCAN+rVV10", "starting_structure": "a calculated one from the Open Quantum Materials Database"}, "ground_state": {"method": "r²SCAN+rVV10", "program": "dft", "energy_above_hull_meV_per_atom": 6, "magnetic_order": "none"}, "notes_on_the_results": {"notes": ["Every transition is moved up by 0.74 eV, which makes the least direct gap 4.98 eV, as in HSE06. The band gap in HSE06 is 4.92 eV, and without phonons nothing is absorbed between the two.", "The transition across r²SCAN+rVV10's least direct gap, at Γ, is allowed: its Kane energy 2|p|²/m is 1.33 eV, as a mean over polarisations (2.0 across c and 0.00 along c). That is summed over the 2 transitions within about 0.03 eV of the lowest.", "Some polarisation reaches 1 per μm at 5.06 eV, and at 5.22 eV all of them do, a spread of 0.16 eV. By axis, it is first reached at 5.06 eV across c and 5.22 eV along c.", "Up to 12 eV, the mean ε₂, smoothed by 0.1 eV, has a peak of 11 at 7.0 eV.", "The onsets share the error of HSE06's gap. In our tests on crystals other than halides to which it gave 4 to 6 eV, HSE06 missed 14 measured band gaps by 0.4 eV on average, nearly always too narrow, and 28 edges of absorption by as much, either way.", "The remaining notes are on the crystal's structure and ground state.", "The crystal lies 6 meV per atom above another structure of this formula, one from OQMD in space group Fddd."]}, "run_times": {"this_property": ["HSE06 single point (14 atoms, 16 k-points): 10 s on 16 vCPUs (AMD EPYC).", "r²SCAN+rVV10 single point with independent-particle optics, 2 runs (14 atoms, 48 k-points): 21 s (1 k-point for the optics, 43 empty bands) and 5.1 min (75 empty bands, k·p interpolation between the k-points) on 4 vCPUs (AMD EPYC).", "Together these used 25 vCPU-minutes."]}}